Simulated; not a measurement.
{"formula": "LiGaPaBr6", "space_group": "P-31c", "property": "magnetic ground state among collinear orders", "method": {"name": "r²SCAN+rVV10", "program": "dft", "known_error": "On compounds of Ce, Yb and the actinides in our tests, it told rightly whether a magnet has a net moment or is an antiferromagnet in 29 of 41, and gave moments to 30 of 43 that have no magnetic order. Its competing phases and elements may have used any of our builds. Put on one zero, their energies agreed within 0.13 meV per atom in nine of ten, but about one magnetic run in fifty ended in another state."}, "notes": ["The moments are spins alone, and a site's is that within a sphere whose radius is about 0.4 of its atom's shortest bond.", "The values with spin–orbit coupling rest on a further run, with no atom moved and the spins started along c. All the others leave it out.", "Few compounds of Pa have been made, so a missing competing phase is likelier than usual.", "A partly filled 5f shell has several states in r²SCAN, and a calculation can end in one that is up to 0.1 eV per atom above the lowest, with another gap and another ranking of the magnetic orders.", "The moments on protactinium are the spins alone, without the orbital moment, which opposes the spin and is usually as large or larger. The real moments on protactinium, and their order, may be quite different, or they may vanish.", "r²SCAN puts the filled 5f levels of protactinium too high and the empty ones too low, so the real gap may be much wider than r²SCAN's, as it was by 1.5 to 2 eV in our tests of three dioxides.", "With spin–orbit coupling a gap in r²SCAN+rVV10 is usually too narrow, so it needn't be nearer the real one than the gap without."], "caution": "Some of these results are doubtful; see the notes after them.", "values": {"magnetic_order": "ferromagnetic", "kind_of_order_is_decided_in_this_method": false, "net_moment_μB_per_formula_unit": 1.0, "magnetisation_T": 0.041, "site_moments_μB": {"Pa": 0.97}, "with_spin_orbit": {"sizes_of_spin_moments_μB": {"Pa": 0.9}, "net_spin_moment_μB_per_formula_unit": 0.93}, "without_it_on_the_same_k_points": {"sizes_of_spin_moments_μB": {"Pa": 0.97}, "net_spin_moment_μB_per_formula_unit": 1.0}}, "structure": {"cell": {"a": 7.056, "c": 13.28}, "sites": [["Li", "2c", "1/3", "2/3", 0.25], ["Ga", "2b", 0, 0, 0], ["Pa", "2d", "2/3", "1/3", 0.25], ["Br", "12i", 0.007, 0.3613, 0.1299]], "relaxed_in": "r²SCAN+rVV10", "starting_structure": "a calculated one from the Alexandria database"}, "ground_state": {"method": "r²SCAN+rVV10", "program": "dft", "energy_above_hull_meV_per_atom": 43}, "notes_on_the_results": {"notes": ["The magnetic order is undecided, since the lowest states are too close to rank with confidence. One of them has opposed spins and no net moment, and the values are for another. The spins lie 7.1 Å or more apart and hardly couple, so they would be paramagnetic at all but the lowest temperatures.", "This is the lowest state found from seven collinear starts. With the full k-points, and relaxed only where that promised a gain, the best other state, in which the share of Pa–Pa pairs that are opposed is none at 7.06 Å and all at 7.79 Å, lies within 0.1 meV per Pa of it."]}}